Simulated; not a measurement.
{"formula": "CaTi2Rh2", "space_group": "I4/mmm", "property": "orbital make-up of the electronic states", "method": {"name": "r²SCAN, with Löwdin's projections of the states", "program": "our DFT code", "known_error": "In our tests on 61 crystals, our DFT code and VASP agreed within 0.05 eV on a centre and 1 point on a share nine times in ten, but another choice of orbitals often changes a share by 10 to 60% of itself, and typically moves a centre by 0.1 eV, or by 0.3 for an early metal's d and 0.7 for a metal's p."}, "notes": ["Our DFT code projects the states on free atoms' orbitals, made orthogonal by Löwdin's method, and our own script averages over energy, so counts and shares are approximate.", "A shell's centre is the mean energy of the middle 80% of its filled states, over all its element's atoms, and its marks are the means around their 10% and 90% points. Its count includes its share of the bonds, so a formally empty shell has one too.", "Energies are from the Fermi level, and states are counted down to −12 eV, or −17 for Ti 3d. A shell may have gaps between its marks, so its centre is a mean and needn't be a level. Weight in a distant band can pull a mark far out, and the centre too.", "Densities of states are of both spins, and are converged to about 5%, except beside narrow peaks and in dips. Those at the Fermi level are averaged over about 0.1 eV, so beside a steep edge they take in its tail.", "The rest of the states lies in shells that aren't named, such as most elements' outer s, or in no orbital, as between the atoms. Most metals' empty p shells aren't projected on, so their neighbours' counts and shares take in part of that weight.", "The empty d shell of Ca is projected on for the shares, and not for the counts.", "The d shell of Ca is wide enough to take in part of the neighbours' states, so its weight at the Fermi level can be too high."], "structure": {"cell": {"a": 4.205, "c": 10.91}, "sites": [["Ca", "2a", 0, 0, 0], ["Ti", "4d", 0, 0.5, 0.25], ["Rh", "4e", 0, 0, 0.3778]], "relaxed_in": "r²SCAN", "starting_structure": "a calculated one from the Alexandria database"}, "values": {"filled_shells": {"Ti 3d": {"electrons_per_atom": 2.8, "centre_eV": -2.16, "lower_mark_eV": -3.8, "upper_mark_eV": -0.3}, "Rh 4d": {"electrons_per_atom": 8.4, "centre_eV": -3.14, "lower_mark_eV": -3.9, "upper_mark_eV": -2.1}}, "states_at_the_fermi_level_per_eV_per_atom": 0.86, "mean_states_per_eV_per_atom_in_ranges_from_the_fermi_level": {"−1.5 to 0 eV": 0.57, "−0.3 to 0 eV": 0.64, "0 to 0.3 eV": 0.9, "0 to 1.5 eV": 1.16}, "shares_at_the_fermi_level_percent": {"Ti 3d": 65, "Rh 4d": 11, "Ca 3d": 8, "the rest": 16}, "states_at_the_fermi_level_per_eV_per_atom_of_its_element": {"Ca 3d": 0.35, "Ti 3d": 1.39, "Rh 4d": 0.23}}, "ground_state": {"method": "r²SCAN", "program": "our DFT code", "energy_above_hull_meV_per_atom": 45, "magnetic_order": "none"}, "notes_on_the_results": {"notes": ["Within 1.5 eV of the Fermi level the density of states, per eV and atom and averaged over about 0.1 eV, is highest (1.93) at +1.30 eV. Within 1.5 eV of the Fermi level it is lowest (0.42) at −1.25 eV."]}, "run_times": {"this_property": ["Our DFT code, r²SCAN single point with density of states, 2 runs (5 atoms, 9×9×9 k-mesh, 17×17×17 k-mesh for the density of states): 41 to 50 s each on 4 vCPUs (Intel Xeon).", "Of these, the runs added for the analysis of the shells (methods run: r²SCAN) used 2.7 vCPU-minutes.", "Of these, the runs added for the analysis of the Fermi level (methods run: r²SCAN) used 3.3 vCPU-minutes.", "A calculation may also rest on runs that weren't added for it."]}}